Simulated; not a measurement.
{"formula": "Ca3Ti2Si4O14", "space_group": "C2/c", "property": "magnetic ground state among collinear orders", "method": {"name": "r²SCAN+U (U = 1.4 eV on Ti)", "program": "dft", "known_error": "On oxides and halides with a U in our tests, it told rightly whether a magnet has a net moment or is an antiferromagnet in 158 of 184, missed measured ordered moments by 0.3 μB on average, and gave an order to 10 of 11 that really have none. Its competing phases and elements may have used any of our builds. Put on one zero, their energies agreed within 0.13 meV per atom in nine of ten, but about one magnetic run in fifty ended in another state."}, "notes": ["The moments are spins alone, and a site's is that within a sphere whose radius is about 0.4 of its atom's shortest bond.", "A label such as Ti1 counts that element's sites, in the structure's order.", "A U can give moments to a compound with one d electron that really has none, as it does the metal SrVO₃, and VO₂, whose ions really pair."], "caution": "Some of these results are doubtful; see the notes after them.", "structure": {"cell": {"a": 17.005, "b": 7.718, "c": 10.076, "beta": 123.73}, "sites": [["Ca", "4e", 0, 0.3379, 0.25], ["Ca", "8f", 0.2001, 0.0359, 0.4636], ["Ti", "4a", 0, 0, 0], ["Ti", "4e", 0, 0.7902, 0.25], ["Si", "8f", 0.1275, 0.3478, 0.6459], ["Si", "8f", 0.1769, 0.288, 0.1526], ["O", "8f", 0.0531, 0.4127, 0.6856], ["O", "8f", 0.0709, 0.0269, 0.726], ["O", "8f", 0.0886, 0.2089, 0.5025], ["O", "8f", 0.0996, 0.1705, 0.0045], ["O", "8f", 0.1687, 0.49, 0.091], ["O", "8f", 0.1823, 0.2868, 0.3158], ["O", "8f", 0.2223, 0.282, 0.8187]], "relaxed_in": "r²SCAN+U (U = 1.4 eV on Ti)", "starting_structure": "a calculated one from the Materials Project"}, "values": {"magnetic_order": "ferromagnetic", "kind_of_order_is_decided_in_this_method": false, "net_moment_μB_per_formula_unit": 2.0, "magnetisation_T": 0.085, "site_moments_μB": {"Ti1": 0.69, "Ti2": 0.67}, "list_of_orders": [{"order": "parallel spins", "energy_meV_per_magnetic_atom": 0}, {"order": "spins opposed in none of the Ti1–Ti2 pairs at 2.99 Å, none at 6.60 Å and all of the Ti2–Ti2 pairs at 7.11 Å", "energy_meV_per_magnetic_atom": 0.0}, {"order": "spins opposed in none of the Ti1–Ti2 pairs at 2.99 Å, all at 6.60 Å and half of the Ti2–Ti2 pairs at 7.11 Å", "energy_meV_per_magnetic_atom": 0.0}, {"order": "spins opposed in all of the Ti1–Ti2 pairs at 2.99 Å, all at 6.60 Å and none of the Ti2–Ti2 pairs at 7.11 Å", "energy_meV_per_magnetic_atom": 6.9}]}, "ground_state": {"method": "r²SCAN+U", "program": "dft", "energy_above_hull_meV_per_atom": 54}, "notes_on_the_results": {"notes": ["By their coarse meshes of k-points, the list's energies can be several meV off.", "The magnetic order is undecided, since the lowest states are too close to rank with confidence. One of them has opposed spins and no net moment, and the values are for another.", "This is the lowest state found from 13 collinear starts. The list's distances and energies, per Ti, are from rougher runs with fewer k-points, on the structure relaxed from parallel spins. With the full k-points, and relaxed only where that promised a gain, the best other state lies within 0.1 meV per Ti of it. In the rougher runs, an opposed order at +2.6 meV per Ti has a gap in r²SCAN+U that is 0.32 eV wider than parallel spins'. The list leaves out further states, from +1.3 up.", "The electrons with a U may settle in several states, and this is the lowest that a search found in this cell."]}}